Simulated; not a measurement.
{"formula": "Mn2Au6Ga", "space_group": "P4_2/mnm", "property": "magnetic ground state among collinear orders", "method": {"name": "r²SCAN", "program": "dft", "known_error": "On metals of V to Ni other than oxides and halides in our tests, it told rightly whether a magnet has a net moment or is an antiferromagnet in 82 of 96, made strong magnets' net moments 14% too large on average, and gave moments to 13 of 22 that have no magnetic order. Its competing phases and elements may have used any of our builds. Put on one zero, their energies agreed within 0.13 meV per atom in nine of ten, but about one magnetic run in fifty ended in another state."}, "notes": ["The moments are spins alone, and a site's is that within a sphere whose radius is about 0.4 of its atom's shortest bond.", "A label such as Au1 counts that element's sites, in the structure's order.", "The values with spin–orbit coupling rest on a further run, with no atom moved and the spins started along c. All the others leave it out.", "Moments that are too large can reverse the polarisation's sign, as they do in iron.", "In our tests r²SCAN made most magnetic metals' net moments too large, a few by over half. A weak moment can be several times too large, and even a large one may not be real."], "caution": "Some of these results are doubtful; see the notes after them.", "values": {"magnetic_order": "ferromagnetic", "kind_of_order_is_decided_in_this_method": false, "net_moment_μB_per_formula_unit": 8.78, "magnetisation_T": 0.68, "site_moments_μB": {"Mn": 4.24, "Au1": 0.03, "Au2": 0.04}, "spin_polarisation_at_fermi_level_percent": -25, "with_spin_orbit": {"sizes_of_spin_moments_μB": {"Mn": 4.2}, "net_spin_moment_μB_per_formula_unit": 8.48}, "without_it_on_the_same_k_points": {"sizes_of_spin_moments_μB": {"Mn": 4.21}, "net_spin_moment_μB_per_formula_unit": 8.51}, "list_of_orders": [{"order": "spins opposed in none of the Mn–Mn pairs at 4.27 Å, all at 4.67 Å, half at 4.80 Å and none at 6.08 Å", "energy_meV_per_magnetic_atom": -1.8}, {"order": "parallel spins", "energy_meV_per_magnetic_atom": 0}, {"order": "spins opposed in half of the Mn–Mn pairs at 4.27 Å, 1/4 at 4.67 Å, 1/4 at 4.80 Å and 1/4 at 6.08 Å", "energy_meV_per_magnetic_atom": 24}, {"order": "spins opposed in all of the Mn–Mn pairs at 4.27 Å, all at 4.67 Å, half at 4.80 Å and half at 6.08 Å", "energy_meV_per_magnetic_atom": 25}]}, "structure": {"cell": {"a": 8.452, "c": 4.22}, "sites": [["Mn", "4f", 0.3065, 0.3065, 0], ["Au", "4g", 0.3639, 0.6361, 0], ["Au", "8i", 0.0218, 0.6745, 0], ["Ga", "2a", 0, 0, 0]], "relaxed_in": "r²SCAN", "starting_structure": "a calculated one from the Alexandria database"}, "ground_state": {"method": "r²SCAN", "program": "dft", "energy_above_hull_meV_per_atom": 31}, "notes_on_the_results": {"notes": ["By their coarse meshes of k-points, the list's energies can be several meV off.", "The polarisation is averaged over about 0.1 eV, and is negative since it favours the minority spin.", "The magnetic order is undecided, since the lowest states are too close to rank with confidence. One of them has opposed spins and no net moment, and the values are for another.", "This is the lowest state found from 13 collinear starts. The list's distances and energies, per Mn, are from rougher runs with fewer k-points, on the structure relaxed from parallel spins. With the two compared states relaxed and with the full k-points, the best other state lies 2.0 meV per Mn higher. The list leaves out further states, from +25 up."]}}